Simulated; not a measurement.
{"formula": "Fe2Ni", "space_group": "Pnma", "property": "plasma frequency and Fermi velocity", "method": {"name": "r²SCAN", "program": "The DFT code and BoltzTraP2 26.3.1", "known_error": "In our tests on 28 metals, its plasma frequencies missed the measured ones by 13% in the median and were mostly too high, most of all in the magnets Fe and FeSn, at 1.7 and 2.6 times the measured."}, "notes": ["BoltzTraP2 interpolated the bands from 12600 irreducible k-points. The sums over the Fermi surface are at 300 K, without spin–orbit coupling. The plasma frequency is Drude's, unscreened. All electrons are taken to have one mean free path λ, which isn't calculated. Correlations that make electrons heavier are left out.", "These are the figures of the magnetic order that is given, and can change much with that order.", "The remaining notes are on the crystal's structure and ground state.", "r²SCAN puts the magnetic metals Cr, Fe and Co too low in energy beside many of their compounds, so one that has been made can seem unstable, most of all where that element is among its competing phases.", "r²SCAN can give a metal moments that are too large, or that the real one lacks, and can choose the wrong order."], "values": {"plasma_frequency_eV": 6.0, "rms_fermi_velocity_1e5_m_per_s": 5.02, "resistivity_times_mean_free_path_1e-16_ohm_m2": 10.0, "lowest_plasma_frequency_eV": 5.95, "highest_plasma_frequency_eV": 6.09, "resistivity_times_mean_free_path_along_best_axis_1e-16_ohm_m2": 8.95, "resistivity_times_mean_free_path_along_worst_axis_1e-16_ohm_m2": 12.1, "spin_polarisation_of_current_percent": 77}, "structure": {"cell": {"a": 5.196, "b": 3.415, "c": 7.76}, "sites": [["Fe", "4c", 0.1266, 0.25, 0.0778], ["Fe", "4c", 0.1247, 0.25, 0.7407], ["Ni", "4c", 0.1217, 0.25, 0.414]], "relaxed_in": "r²SCAN", "starting_structure": "a calculated one from the Alexandria database"}, "ground_state": {"method": "r²SCAN", "program": "dft", "energy_above_hull_meV_per_atom": 53, "magnetic_order": "ferromagnetic"}, "notes_on_the_results": {"notes": ["The plasma frequency is 6.09 eV along c, 5.96 along a and 5.95 along b, with a root mean square of 6.00.", "The resistivity times λ is 8.95 × 10⁻¹⁶ Ω m² along b, 9.53 along c and 12.1 along a, with a harmonic mean of 10.0.", "The mean plasma frequency is 5.65 eV for the majority spin and 2.01 eV for the minority spin, which add in squares. In these sums the two spins have 0.13 and 0.49 states per eV and atom, with root-mean-square velocities of 10.3 and 1.90 × 10⁵ m/s. With one relaxation time, the current's spin polarisation is 77%, in favour of the majority spin.", "The remaining notes are on the crystal's structure and ground state.", "Another structure of this formula, one from Alexandria in space group Cmcm, lies 16 meV per atom below the crystal."]}, "run_times": {"this_property": ["r²SCAN single point with band energies, 76 runs (12 atoms, 660 k-points, spin-polarised): from 22 s (bands at 315 k-points) to 40 s (bands at 280 k-points) on 16 vCPUs (AMD EPYC), summing to 41 min.", "BoltzTraP2, band interpolation and Boltzmann transport, 4 runs (12 atoms, 22 bands): from 39 s (108 irreducible k-points) to 61 s (1,682 irreducible k-points) on 4 vCPUs (AMD EPYC), summing to 3.1 min.", "BoltzTraP2, band interpolation and Boltzmann transport, 2 runs (12 atoms, 22 bands): 4.2 min (4,563 irreducible k-points) and 8.9 min (12,600 irreducible k-points) on 32 vCPUs.", "Together these used 18 vCPU-hours."]}}